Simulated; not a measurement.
{"formula": "Cu2CdSiSe1.5S2.5", "space_group": "Pmn2_1", "property": "random alloy", "of": {"alloy": "Cu2CdSi(Se1-xSx)4", "x": 0.625}, "method": {"name": "r²SCAN on a special quasirandom cell of 96 atoms, at 0 K and without the entropy of mixing; the gap is HSE06's without spin–orbit coupling, self-consistent on one k-point, plus what a dense mesh adds in the end members, and with degenerate band edges averaged", "program": "The DFT code, and icet 4.0 for the arrangement", "known_error": "In our tests on 80 compounds of Cu or Ag, HSE06 missed the measured gap by 0.35 eV on average, and was usually too narrow; in 15 alloys, mostly of tetrahedral semiconductors, its bowing was 0.2 eV off on average."}, "notes": ["In so small a cell the nearest of the shared sites are filled in an ordered way, and not at random.", "The distances are means over each shared site's 4 nearest atoms.", "Se is spread evenly over 3 kinds of site, though real atoms may prefer one.", "The formation energy is relative to fcc Cu, hcp Cd, diamond Si, trigonal Se and orthorhombic S₈."], "structure": {"cell": {"a": 7.762, "b": 6.572, "c": 6.365}, "sites": [["Cu", "4b", 0.2525, 0.1753, 0], ["Cd", "2a", 0, 0.653, 0.0028], ["Si", "2a", 0, 0.3207, 0.5073], [{"Se": 0.375, "S": 0.625}, "2a", 0, 0.2917, 0.1614], [{"Se": 0.375, "S": 0.625}, "2a", 0, 0.6435, 0.5973], [{"Se": 0.375, "S": 0.625}, "4b", 0.2251, 0.1588, 0.6351]], "relaxed_in": "r²SCAN", "starting_structure": "one between the relaxed Cu2CdSiSe4 and Cu2CdSiS4, both begun in the structure of Cu2CdSiSe4, which is a calculated one from the Materials Project"}, "values": {"band_gap_eV": 2.03, "band_gap_with_spin_orbit_eV": 2.02, "gap_type": "direct", "valence_top_at": "Γ", "conduction_bottom_at": "Γ", "bowing_at_this_x_eV": 0.07, "end_members_gaps_in_this_structure_eV": {"Cu2CdSiSe4": 1.57, "Cu2CdSiS4": 2.34}, "mixing_energy_meV_per_atom": 6.5, "interaction_parameter_eV_per_shared_site": 0.055, "formation_energy_eV_per_atom": -0.572, "density_g_per_cm3": 4.77, "volume_Å3_per_atom": 20.29, "volume_above_vegards_law_percent": -0.1, "mean_nearest_neighbour_distances_Å": {"Cu–Se": 2.43, "Cu–S": 2.3, "Cd–Se": 2.64, "Cd–S": 2.57, "Si–Se": 2.29, "Si–S": 2.15}}, "ground_state": {"method": "r²SCAN", "program": "dft", "energy_above_hull_meV_per_atom": 15}, "notes_on_the_results": {"notes": ["Among measured and predicted phases the hull is of Cu5Si2S7 (C2), Cd4SiSe6 (Cc), Cu4Si (P2_13), CdSe (P6_3mc) and Cu2CdSiSe4 (Pmn2_1), and lies 9 meV per atom below the end members in this structure, from which the mixing energy is taken.", "The structure is the supercell's average, in Cu2CdSiSe4's symmetry, and the atoms lie up to 0.28 Å from its sites. A learned potential took the relaxation's first steps, and DFT finished it.", "The Cu₅Si₂S₇ on the hull lies 8 meV per atom below a measured form, which is in space group Cc (COD 2107232)."]}, "run_times": {"this_property": ["r²SCAN single point, 3 runs (16 atoms): from 34 s (120 k-points) to 53 s (128 k-points) on 4 vCPUs (AMD EPYC), summing to 2.1 min.", "r²SCAN relaxation (16 atoms, 54 k-points, 5 steps): 16 s on 16 vCPUs (AMD EPYC).", "r²SCAN single point with band energies (16 atoms, 72 k-points, bands at 93 k-points): 30 s on 16 vCPUs (AMD EPYC).", "r²SCAN single point with band energies (16 atoms, 72 k-points, bands at 4 k-points): 37 s on 4 vCPUs (AMD EPYC).", "The learned potential PET-MAD, first guess at the structure, which DFT may not use (16 atoms): 21 s on 4 vCPUs (Intel Xeon).", "r²SCAN single point, 4 runs (16 atoms): from 32 s (36 k-points, spin-polarised) to 38 s (48 k-points) on 4 vCPUs, summing to 2.3 min.", "r²SCAN relaxation (16 atoms, 36 k-points, 5 steps): 26 s on 4 vCPUs (Intel Xeon).", "r²SCAN relaxation (96 atoms, 2×2×2 k-mesh, 4 steps): 2.1 min on 16 vCPUs (Intel Xeon).", "r²SCAN single point with band energies, 2 runs: 20 s (16 atoms, 36 k-points, bands at 72 k-points) and 33 s (96 atoms, 1 k-point, bands at 2 k-points) on 16 vCPUs (Intel Xeon).", "r²SCAN single point with band energies, 3 runs (16 atoms): from 13 s to 19 s (both of those: 6 k-points, bands at 2 k-points) on 4 vCPUs (Intel Xeon), summing to 51 s.", "The learned potential PET-MAD, relaxations of the shaken end members, with the choice of their supercell (96 atoms): 57 s on 4 vCPUs (AMD EPYC).", "HSE06 single point with band energies, 4 runs (16 atoms, bands at 2 k-points): from 24 s (6 k-points) to 87 s (54 k-points) on 16 vCPUs (Intel Xeon), summing to 3.5 min.", "icet and the learned potential PET-MAD, search for a special quasirandom structure, and its relaxation to start DFT from (96 atoms): 61 s on 4 vCPUs (Intel Xeon).", "r²SCAN+SOC single point with band energies, 2 runs (16 atoms, 6 k-points, bands at 2 k-points): 42 to 61 s each on 4 vCPUs (Intel Xeon).", "HSE06 single point with unfolded bands (96 atoms, 1 k-point, bands at 2 k-points): 22 min on 32 vCPUs (Intel Xeon).", "Together these used 14 vCPU-hours.", "Its runs, timed or not, include those on its pure end members."]}}